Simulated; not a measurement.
{"material": "Pd(001) on Mo₂C(101) (ζ-Fe₂N structure)", "family": "metal films on conducting carbides and nitrides", "design": {"metal": "Pd(001)", "substrate": "Mo2C(101)"}, "interface": "Pd(001) on Mo₂C(101) (ζ-Fe₂N structure)", "metal_structure": "fcc", "model": "A clean film on a clean face, at 0 K. It is strained to a common cell with at least six of its atoms to a layer, and never to a smaller one or a multiple of that, even where the two lattices match, so it usually meets the face at many different sites. The work of adhesion is the work to part them, or twice the metal's surface energy if that is less. The contact angle follows from it by the Young–Dupré equation.", "method": "r²SCAN+rVV10 with PAW, in the DFT code. The learned potential PET-MAD searched for the face's reconstruction and the film's placing, and DFT relaxed the lowest that it found, with the ceramic's lower half held and the film's outer layers rigid. There is no dipole correction. The search had left different reconstructions on the slab's top and its underside, and the film was laid on each. The first is the top's, and the second is the underside's, copied to the top. The work is counted from the more stable interface, which is the first, to the lower of the two bare slabs and of the two free films. The structures, the distances and the work before the sides relax are that interface's. The ceramic's surface energy is that of a slab with the lower of those two reconstructions on both sides, by r²SCAN+rVV10, with its own PAW datasets and a smooth cutoff centred on 450 eV. Each material's crystal, the ceramic's surface energy and the metal's were calculated once beforehand, and aren't among this design's timed runs. The crystals are from the DFT code, and a surface energy whose method isn't given above is from the DFT code.", "check_against_measurements": {"summary": "The work of adhesion was compared with published wetting, mostly read at second hand (Samsonov 1980, Xiao 1996, Nicholas 1998, Frage 2002, and others). Nearly all is of liquid drops, whose works were divided by 0.78, the median ratio of the liquids' measured tensions to the calculated surface energies. Only six pairs on these crystals were scored, too few for a verdict. Changes between Ag, Cu, Co and Ni on TiN were 0.89 J/m² off, against 1.68 for predicting none. The one change of substrate was 2.7 J/m² off, against a single doubtful angle for Co on ZrN, so the least change is supported only for a change of metal. On TiN and TiC, Ag, Cu, Co and Sn came out 0.5 to 1.2 J/m² too high. Pairs that reacted in the laboratory or were disputed were left out, though some are allowed here, such as Co on TiC. The angle was not scored, and the height is unchecked. Those six are all on the rock salt structure. Two that were found later, Cu on Mo₂C and Ag on Ti₂SnC, were missed by 0.1 and 0.2 J/m². The second was calculated to wet fully, so its value is just twice silver's surface energy. The other structures are unchecked, as are films of Sb, Bi and compounds.", "properties": {"work of adhesion": {"bar": "missed, with an error in a change of 1.30 J/m² where at most 0.45 was allowed, on 4 independent changes where 8 were needed", "least_change_taken_as_resolved": "1.5 J/m²"}}}, "caution": "Some of these results are doubtful; see the notes after them.", "work_of_adhesion_J_per_m2": 3.88, "work_to_part_J_per_m2": 3.88, "work_to_part_before_sides_relax_J_per_m2": 4.54, "work_to_part_by_PET_MAD_J_per_m2": null, "given_back_as_sides_relax_J_per_m2": null, "contact_angle_degrees": 32, "metal_surface_energy_J_per_m2": 2.1, "ceramic_surface_energy_mean_of_both_faces_J_per_m2": 3.02, "first_layer_above_highest_ceramic_atom_angstrom": 1.75, "first_layer_to_nearest_ceramic_atom": {"Pd–Mo": {"least_angstrom": 2.45, "mean_angstrom": 2.61, "film_atoms": 17, "film_atoms_near_the_least": 16, "near_means_within_angstrom": 0.35}, "Pd–C": {"least_angstrom": 2.02, "mean_angstrom": 2.78, "film_atoms": 17, "film_atoms_near_the_least": 7, "near_means_within_angstrom": 0.35}}, "in_the_top_angstrom_of_a_cell_of_the_bare_face": "2 C and 4 Mo, for the reconstruction under the film", "area_angstrom2": 127.2, "film_principal_strains": [0.026, -0.0369], "angle_as_laid_between_film_shortest_in_plane_bond_and_face_shortest_repeat_degrees": 26.5, "k_mesh": [4, 1, 1], "crystals": ["Mo₂C is indexed in Pbcn, with a = 4.718 Å, b = 6.040 Å, c = 5.197 Å, as DFT relaxed it. It started from the Materials Project's entry mp-1552, which PET-MAD relaxed first."], "structure_relaxed_by_PET_MAD": {"cell_angstrom": [[0.0, 6.04, 0.0], [-21.059, 0.0, 0.0], [0.0, 0.0, 27.946]], "elements": ["Mo", "Mo", "Mo", "Mo", "Mo", "Mo", "C", "C", "C", "C", "C", "C", "Mo", "Mo", "Mo", "Mo", "Mo", "Mo", "Mo", "Mo", "Mo", "Mo", "Mo", "Mo", "C", "C", "C", "C", "C", "C", "Mo", "Mo", "Mo", "Mo", "Mo", "Mo", "Mo", "Mo", "Mo", "Mo", "Mo", "Mo", "C", "C", "C", "C", "C", "C", "Mo", "Mo", "Mo", "Mo", "Mo", "Mo", "Mo", "Mo", "Mo", "Mo", "Mo", "Mo", "C", "C", "C", "C", "C", "C", "Mo", "Mo", "Mo", "Mo", "Mo", "Mo", "Mo", "Mo", "Mo", "Mo", "Mo", "Mo", "C", "C", "C", "C", "C", "C", "Mo", "Mo", "Mo", "Mo", "Mo", "Mo", "Mo", "Mo", "Mo", "Mo", "Mo", "Mo", "C", "C", "C", "C", "C", "C", "Mo", "Mo", "Mo", "Mo", "Mo", "Mo", "Pd", "Pd", "Pd", "Pd", "Pd", "Pd", "Pd", "Pd", "Pd", "Pd", "Pd", "Pd", "Pd", "Pd", "Pd", "Pd", "Pd", "Pd", "Pd", "Pd", "Pd", "Pd", "Pd", "Pd", "Pd", "Pd", "Pd", "Pd", "Pd", "Pd", "Pd", "Pd", "Pd", "Pd", "Pd", "Pd", "Pd", "Pd", "Pd", "Pd", "Pd", "Pd", "Pd", "Pd", "Pd", "Pd", "Pd", "Pd", "Pd", "Pd", "Pd", "Pd", "Pd", "Pd", "Pd", "Pd", "Pd", "Pd", "Pd", "Pd", "Pd", "Pd", "Pd", "Pd", "Pd", "Pd", "Pd", "Pd"], "positions_angstrom": [[-6.094, 3.778, 5.5], [-13.114, 3.778, 5.5], [-20.134, 3.778, 5.5], [-6.236, 0.759, 5.655], [-13.255, 0.759, 5.655], [-20.275, 0.759, 5.655], [-1.283, 0.702, 5.688], [-8.303, 0.702, 5.688], [-15.323, 0.702, 5.688], [-4.729, 2.273, 5.515], [-11.748, 2.273, 5.515], [-18.768, 2.273, 5.515], [-3.352, 0.756, 6.053], [-10.371, 0.756, 6.053], [-17.391, 0.756, 6.053], [-3.399, 3.776, 6.266], [-10.419, 3.776, 6.266], [-17.439, 3.776, 6.266], [-1.224, 2.31, 7.119], [-8.244, 2.31, 7.119], [-15.264, 2.31, 7.119], [-1.192, 5.34, 7.238], [-8.212, 5.34, 7.238], [-15.232, 5.34, 7.238], [-4.725, 5.299, 5.513], [-11.745, 5.299, 5.513], [-18.765, 5.299, 5.513], [-6.771, 3.784, 7.381], [-13.79, 3.784, 7.381], [-20.81, 3.784, 7.381], [-5.303, 5.31, 7.677], [-12.323, 5.31, 7.677], [-19.343, 5.31, 7.677], [-5.309, 2.242, 7.677], [-12.329, 2.242, 7.677], [-19.348, 2.242, 7.677], [-3.107, 3.813, 8.815], [-10.127, 3.813, 8.815], [-17.147, 3.813, 8.815], [-3.076, 0.716, 8.804], [-10.096, 0.716, 8.804], [-17.116, 0.716, 8.804], [-5.149, 0.739, 9.147], [-12.168, 0.739, 9.147], [-19.188, 0.739, 9.147], [-1.639, 2.281, 9.147], [-8.659, 2.281, 9.147], [-15.678, 2.281, 9.147], [-0.207, 0.736, 9.407], [-7.227, 0.736, 9.407], [-14.247, 0.736, 9.407], [-0.174, 3.756, 9.443], [-7.194, 3.756, 9.443], [-14.213, 3.756, 9.443], [-5.019, 2.289, 10.592], [-12.025, 2.287, 10.595], [-19.028, 2.299, 10.563], [-4.968, 5.331, 10.635], [-11.992, 5.328, 10.643], [-19.005, 5.322, 10.625], [-0.046, 5.291, 10.888], [-7.07, 5.282, 10.882], [-14.091, 5.299, 10.892], [-3.567, 3.766, 10.92], [-10.589, 3.776, 10.921], [-17.586, 3.776, 10.91], [-2.122, 5.283, 11.184], [-9.145, 5.288, 11.18], [-16.167, 5.311, 11.168], [-2.109, 2.262, 11.185], [-9.148, 2.27, 11.178], [-16.152, 2.264, 11.186], [-6.96, 3.785, 12.379], [-13.994, 3.763, 12.326], [-21.013, 3.742, 12.31], [-6.93, 0.732, 12.367], [-13.952, 0.738, 12.408], [-20.953, 0.73, 12.407], [-1.971, 0.729, 12.695], [-8.993, 0.732, 12.667], [-16.024, 0.73, 12.714], [-5.483, 2.28, 12.649], [-12.506, 2.292, 12.63], [-19.514, 2.278, 12.57], [-4.051, 0.728, 12.891], [-11.064, 0.761, 12.934], [-18.105, 0.71, 12.901], [-3.933, 3.68, 12.966], [-10.969, 3.737, 12.988], [-17.98, 3.704, 12.975], [-1.714, 2.32, 14.059], [-8.814, 2.324, 14.014], [-15.84, 2.323, 14.062], [-1.873, 5.148, 14.032], [-8.853, 5.177, 14.032], [-15.994, 5.166, 14.072], [-3.919, 5.272, 14.365], [-10.911, 5.291, 14.416], [-18.07, 5.28, 14.387], [-0.3, 3.801, 14.478], [-7.402, 3.817, 14.619], [-14.429, 3.858, 14.487], [-5.924, 5.398, 14.505], [-12.936, 5.382, 14.478], [-20.104, 5.501, 14.56], [-6.127, 2.22, 14.588], [-12.993, 2.425, 14.607], [-19.857, 2.413, 14.571], [-10.925, 8.013, 16.111], [-10.114, 5.528, 16.352], [-8.592, 9.244, 16.47], [-13.473, 6.835, 16.556], [-12.37, 10.258, 16.679], [-17.411, 8.283, 16.192], [-15.982, 6.01, 16.46], [-14.927, 9.362, 16.473], [-19.741, 7.107, 16.677], [-18.372, 4.71, 16.388], [-23.641, 8.696, 16.429], [-22.248, 6.38, 16.294], [-21.107, 9.796, 16.562], [-25.975, 7.454, 16.574], [-24.669, 5.123, 16.381], [-28.653, 6.591, 16.264], [-27.127, 10.05, 16.665], [-10.454, 9.69, 18.481], [-9.278, 7.258, 18.409], [-8.036, 4.847, 18.51], [-12.959, 8.598, 18.569], [-11.694, 6.173, 18.52], [-16.695, 10.077, 18.457], [-15.447, 7.644, 18.512], [-14.232, 5.101, 18.539], [-19.138, 9.036, 18.469], [-17.875, 6.533, 18.498], [-22.911, 10.483, 18.472], [-21.653, 7.966, 18.512], [-20.41, 5.427, 18.561], [-25.339, 9.349, 18.534], [-24.087, 6.875, 18.491], [-27.876, 8.254, 18.509], [-26.582, 5.805, 18.558], [-11.11, 7.948, 20.5], [-9.872, 5.461, 20.5], [-8.633, 9.014, 20.5], [-13.588, 6.882, 20.5], [-12.349, 10.435, 20.5], [-17.304, 8.304, 20.5], [-16.065, 5.817, 20.5], [-14.827, 9.37, 20.5], [-19.782, 7.238, 20.5], [-18.543, 4.751, 20.5], [-23.498, 8.659, 20.5], [-22.259, 6.172, 20.5], [-21.02, 9.725, 20.5], [-25.976, 7.593, 20.5], [-24.737, 5.106, 20.5], [-28.453, 6.527, 20.5], [-27.214, 10.08, 20.5], [-10.491, 9.725, 22.446], [-9.252, 7.238, 22.446], [-8.013, 4.751, 22.446], [-12.968, 8.659, 22.446], [-11.73, 6.172, 22.446], [-16.685, 10.08, 22.446], [-15.446, 7.593, 22.446], [-14.207, 5.106, 22.446], [-19.162, 9.014, 22.446], [-17.924, 6.527, 22.446], [-22.879, 10.435, 22.446], [-21.64, 7.948, 22.446], [-20.401, 5.461, 22.446], [-25.356, 9.37, 22.446], [-24.117, 6.882, 22.446], [-27.834, 8.304, 22.446], [-26.595, 5.817, 22.446]]}, "structure_relaxed_by_DFT": {"cell_angstrom": [[0.0, 6.04, 0.0], [-21.059, 0.0, 0.0], [0.0, 0.0, 27.946]], "elements": ["Mo", "Mo", "Mo", "Mo", "Mo", "Mo", "C", "C", "C", "C", "C", "C", "Mo", "Mo", "Mo", "Mo", "Mo", "Mo", "Mo", "Mo", "Mo", "Mo", "Mo", "Mo", "C", "C", "C", "C", "C", "C", "Mo", "Mo", "Mo", "Mo", "Mo", "Mo", "Mo", "Mo", "Mo", "Mo", "Mo", "Mo", "C", "C", "C", "C", "C", "C", "Mo", "Mo", "Mo", "Mo", "Mo", "Mo", "Mo", "Mo", "Mo", "Mo", "Mo", "Mo", "C", "C", "C", "C", "C", "C", "Mo", "Mo", "Mo", "Mo", "Mo", "Mo", "Mo", "Mo", "Mo", "Mo", "Mo", "Mo", "C", "C", "C", "C", "C", "C", "Mo", "Mo", "Mo", "Mo", "Mo", "Mo", "Mo", "Mo", "Mo", "Mo", "Mo", "Mo", "C", "C", "C", "C", "C", "C", "Mo", "Mo", "Mo", "Mo", "Mo", "Mo", "Pd", "Pd", "Pd", "Pd", "Pd", "Pd", "Pd", "Pd", "Pd", "Pd", "Pd", "Pd", "Pd", "Pd", "Pd", "Pd", "Pd", "Pd", "Pd", "Pd", "Pd", "Pd", "Pd", "Pd", "Pd", "Pd", "Pd", "Pd", "Pd", "Pd", "Pd", "Pd", "Pd", "Pd", "Pd", "Pd", "Pd", "Pd", "Pd", "Pd", "Pd", "Pd", "Pd", "Pd", "Pd", "Pd", "Pd", "Pd", "Pd", "Pd", "Pd", "Pd", "Pd", "Pd", "Pd", "Pd", "Pd", "Pd", "Pd", "Pd", "Pd", "Pd", "Pd", "Pd", "Pd", "Pd", "Pd", "Pd"], "positions_angstrom": [[-6.094, 3.778, 5.5], [-13.114, 3.778, 5.5], [-20.134, 3.778, 5.5], [-6.236, 0.759, 5.655], [-13.255, 0.759, 5.655], [-20.275, 0.759, 5.655], [-1.283, 0.702, 5.688], [-8.303, 0.702, 5.688], [-15.323, 0.702, 5.688], [-4.729, 2.273, 5.515], [-11.748, 2.273, 5.515], [-18.768, 2.273, 5.515], [-3.352, 0.756, 6.053], [-10.371, 0.756, 6.053], [-17.391, 0.756, 6.053], [-3.399, 3.776, 6.266], [-10.419, 3.776, 6.266], [-17.439, 3.776, 6.266], [-1.224, 2.31, 7.119], [-8.244, 2.31, 7.119], [-15.264, 2.31, 7.119], [-1.192, 5.34, 7.238], [-8.212, 5.34, 7.238], [-15.232, 5.34, 7.238], [-4.725, 5.299, 5.513], [-11.745, 5.299, 5.513], [-18.765, 5.299, 5.513], [-6.771, 3.784, 7.381], [-13.79, 3.784, 7.381], [-20.81, 3.784, 7.381], [-5.303, 5.31, 7.677], [-12.323, 5.31, 7.677], [-19.343, 5.31, 7.677], [-5.309, 2.242, 7.677], [-12.329, 2.242, 7.677], [-19.348, 2.242, 7.677], [-3.107, 3.813, 8.815], [-10.127, 3.813, 8.815], [-17.147, 3.813, 8.815], [-3.076, 0.716, 8.804], [-10.096, 0.716, 8.804], [-17.116, 0.716, 8.804], [-5.149, 0.739, 9.147], [-12.168, 0.739, 9.147], [-19.188, 0.739, 9.147], [-1.639, 2.281, 9.147], [-8.659, 2.281, 9.147], [-15.678, 2.281, 9.147], [-0.207, 0.736, 9.407], [-7.227, 0.736, 9.407], [-14.247, 0.736, 9.407], [-0.174, 3.756, 9.443], [-7.194, 3.756, 9.443], [-14.213, 3.756, 9.443], [-5.029, 2.312, 10.573], [-12.035, 2.306, 10.584], [-19.037, 2.318, 10.561], [-4.968, 5.326, 10.638], [-11.991, 5.332, 10.644], [-19.004, 5.321, 10.634], [-0.044, 5.292, 10.881], [-7.072, 5.282, 10.877], [-14.088, 5.304, 10.88], [-3.558, 3.763, 10.94], [-10.582, 3.771, 10.95], [-17.585, 3.776, 10.943], [-2.124, 5.305, 11.136], [-9.148, 5.305, 11.144], [-16.169, 5.325, 11.129], [-2.108, 2.244, 11.172], [-9.135, 2.255, 11.166], [-16.145, 2.261, 11.18], [-6.949, 3.772, 12.333], [-13.992, 3.755, 12.286], [-21.009, 3.737, 12.289], [-6.929, 0.723, 12.351], [-13.946, 0.723, 12.385], [-20.956, 0.721, 12.376], [-1.96, 0.734, 12.676], [-8.986, 0.725, 12.663], [-16.02, 0.734, 12.68], [-5.493, 2.261, 12.612], [-12.52, 2.279, 12.616], [-19.532, 2.27, 12.562], [-4.038, 0.708, 12.831], [-11.056, 0.75, 12.912], [-18.102, 0.704, 12.868], [-3.974, 3.672, 12.973], [-10.999, 3.708, 13.003], [-18.015, 3.702, 13.007], [-1.713, 2.316, 14.042], [-8.784, 2.332, 14.005], [-15.815, 2.342, 14.012], [-1.871, 5.137, 14.001], [-8.837, 5.152, 14.02], [-15.958, 5.18, 14.038], [-3.915, 5.312, 14.33], [-10.885, 5.327, 14.419], [-18.042, 5.325, 14.378], [-0.299, 3.786, 14.477], [-7.363, 3.825, 14.636], [-14.401, 3.871, 14.46], [-5.934, 5.393, 14.446], [-12.926, 5.381, 14.429], [-20.102, 5.458, 14.505], [-6.082, 2.253, 14.568], [-13.014, 2.413, 14.602], [-19.886, 2.391, 14.564], [-10.947, 7.99, 16.051], [-10.093, 5.535, 16.327], [-8.642, 9.218, 16.44], [-13.497, 6.812, 16.504], [-12.354, 10.266, 16.634], [-17.464, 8.303, 16.039], [-16.011, 6.053, 16.387], [-14.95, 9.394, 16.417], [-19.754, 7.083, 16.638], [-18.348, 4.719, 16.342], [-23.616, 8.725, 16.385], [-22.266, 6.41, 16.207], [-21.091, 9.84, 16.543], [-25.963, 7.494, 16.558], [-24.688, 5.135, 16.324], [-28.63, 6.625, 16.186], [-27.191, 10.077, 16.62], [-10.464, 9.702, 18.442], [-9.287, 7.266, 18.359], [-8.05, 4.861, 18.439], [-12.98, 8.61, 18.501], [-11.71, 6.192, 18.458], [-16.696, 10.087, 18.404], [-15.459, 7.65, 18.44], [-14.241, 5.111, 18.474], [-19.136, 9.035, 18.413], [-17.879, 6.543, 18.43], [-22.924, 10.494, 18.418], [-21.658, 7.969, 18.443], [-20.419, 5.433, 18.52], [-25.356, 9.369, 18.468], [-24.084, 6.889, 18.426], [-27.89, 8.26, 18.45], [-26.592, 5.813, 18.489], [-11.114, 7.956, 20.42], [-9.875, 5.469, 20.42], [-8.636, 9.022, 20.42], [-13.591, 6.89, 20.42], [-12.352, 10.443, 20.42], [-17.308, 8.311, 20.42], [-16.069, 5.824, 20.42], [-14.83, 9.377, 20.42], [-19.785, 7.245, 20.42], [-18.546, 4.758, 20.42], [-23.502, 8.666, 20.42], [-22.263, 6.179, 20.42], [-21.024, 9.732, 20.42], [-25.979, 7.6, 20.42], [-24.74, 5.113, 20.42], [-28.457, 6.535, 20.42], [-27.218, 10.088, 20.42], [-10.494, 9.732, 22.366], [-9.256, 7.245, 22.366], [-8.017, 4.758, 22.366], [-12.972, 8.666, 22.366], [-11.733, 6.179, 22.366], [-16.688, 10.088, 22.366], [-15.45, 7.6, 22.366], [-14.211, 5.113, 22.366], [-19.166, 9.022, 22.366], [-17.927, 6.535, 22.366], [-22.882, 10.443, 22.366], [-21.643, 7.956, 22.366], [-20.405, 5.469, 22.366], [-25.36, 9.377, 22.366], [-24.121, 6.89, 22.366], [-27.837, 8.311, 22.366], [-26.598, 5.824, 22.366]]}, "notes_on_the_results": {"warnings": ["The film lies on a reconstruction that, when bare, is 0.17 J/m² above the other. The work to part assumes that the face has time to rebuild as it's bared, and would be 4.05 J/m² if it hadn't. A film that is laid cold may stay on the lower reconstruction, where it takes 3.66 J/m² to part.", "The face's reconstructions come from short searches, so the film or the bare face may prefer yet another."], "why_null": "work_to_part_by_PET_MAD_J_per_m2 and given_back_as_sides_relax_J_per_m2 weren't calculated for the slabs that give the work to part."}, "run_times": ["search of a film's placings with PET-MAD (176 atoms): 112 s on 16 vCPUs (AMD EPYC).", "r²SCAN+rVV10 relaxation of a slab, 5 runs (68 to 176 atoms): 34 to 383 s each on 16 vCPUs (AMD EPYC).", "r²SCAN+rVV10 single point of a bare slab, 2 runs (108 atoms): 38 to 72 s each on 16 vCPUs (AMD EPYC, Intel Xeon).", "r²SCAN+rVV10 single point of a bare film in the DFT code, 2 runs (68 atoms): 39 to 50 s each on 16 vCPUs (AMD EPYC, Intel Xeon).", "r²SCAN+rVV10 single point of a joined cell, 2 runs (176 atoms): 169 to 267 s each on 16 vCPUs (Intel Xeon).", "search of a film's placings with PET-MAD (176 atoms): 172 s on 16 vCPUs (AMD EPYC).", "r²SCAN+rVV10 relaxation of a joined cell (176 atoms): 1,135 s on 16 vCPUs (Intel Xeon).", "r²SCAN+rVV10 relaxation of a bare slab, 2 runs (108 atoms): 294 to 382 s each on 16 vCPUs (Intel Xeon).", "r²SCAN+rVV10 relaxation of a bare film in the DFT code, 2 runs (68 atoms): 68 to 871 s each on 16 vCPUs (Intel Xeon)."]}